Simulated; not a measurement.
{"formula": "CoMnCrO4", "space_group": "P4_122", "property": "refractive index and optical absorption", "method": {"name": "r²SCAN+U by independent particles, moved to HSE06's gap, without excitons, local fields, phonons or spin–orbit coupling", "program": "dft", "known_error": "We have no test on magnets, and in our tests on 54 other crystals with direct gaps over 1.2 eV, it missed the refractive index measured below the gap by 3% on average."}, "notes": ["HSE06 can hold up moments and open a false gap in a compound that is really a metal, as many with one d electron or a mixed valence are.", "The onsets share the error of HSE06's gap. In our tests on 44 magnetic insulators of 3d metals, HSE06 missed the measured gap, mostly an edge of absorption, by 0.7 eV on average, and was usually too wide.", "The remaining notes are on the crystal's structure and ground state.", "In our tests on oxides, the gap in r²SCAN with a U missed measured ones by 0.5 eV on average, and was about as often too wide as too narrow.", "r²SCAN+U can choose the wrong magnetic order, or give one to a crystal that really has none."], "caution": "Some of these results are doubtful; see the notes after them.", "structure": {"cell": {"a": 5.831, "c": 8.71}, "sites": [["Co", "4c", 0.2479, 0.2479, 0.375], ["Mn", "4a", 0, 0.252, 0], ["Cr", "4b", 0.5, 0.2507, 0], ["O", "8d", 0.0291, 0.247, 0.7519], ["O", "8d", 0.2476, 0.4813, 0.9826]], "relaxed_in": "r²SCAN+U (U = 2.3 eV on Co, 1.7 eV on Mn and 1 eV on Cr)", "starting_structure": "a calculated one from the Open Quantum Materials Database"}, "values": {"refractive_index_at_long_wavelengths": 2.21, "electronic_permittivity": 4.9, "refractive_index_at_589_nm": 2.42, "refractive_index_at_589_nm_by_polarisation": {"across c": 2.52, "along c": 2.21}, "birefringence_at_long_wavelengths": 0.182, "birefringence_at_589_nm": 0.309, "abbe_number": null, "onset_of_direct_absorption_at_1_per_μm_eV": 2.14, "onset_above_band_gap_eV": 0.48, "onset_of_direct_absorption_at_10_per_μm_eV": 3.29, "direct_absorption_at_589_nm_per_μm": 0.58, "efficiency_of_an_ideal_solar_cell_0.5_μm_thick_by_direct_absorption_percent": 15.9}, "ground_state": {"method": "r²SCAN+U", "program": "dft", "energy_above_hull_meV_per_atom": 18, "magnetic_order": "ferrimagnetic"}, "notes_on_the_results": {"notes": ["Every transition is moved up by 1.31 eV, which makes the least direct gap 1.86 eV, as in HSE06. The band gap in HSE06 is 1.66 eV, and without phonons nothing is absorbed between the two.", "The transition across r²SCAN+U's least direct gap, at M, is forbidden or nearly so: its Kane energy 2|p|²/m is under 0.01 eV. No transition at that point up to 3.0 eV higher has a mean Kane energy of 1 eV.", "Some polarisation reaches 1 per μm at 2.12 eV, and at 2.25 eV all of them do, a spread of 0.12 eV. By axis, it is first reached at 2.12 eV across c and 2.25 eV along c.", "Up to 9 eV, the mean ε₂, smoothed by 0.1 eV, has peaks of 2.3 at 4.1 eV and 6.3 at 7.9 eV.", "Light of 589 nm lies above the direct gap, so the index there is the real part of a complex one, which we haven't tested and which can change fast with the wavelength. The mean index rises by 0.0657 from 656 to 486 nm, for an Abbe number of 21.6, which doesn't count, since the crystal absorbs at or near those wavelengths.", "Sunlight (AM1.5G) offers 23.6 mA/cm² above the band gap of 1.66 eV, of which a film 500 nm thick on a mirror, with no reflection at its front, absorbs 12.8 by direct transitions. With only the radiative loss of a perfect absorber with that gap, a film's efficiency would be 15.9%. That is as uncertain as the absorption near the edge.", "The shift exceeds the gap that it corrects, so the strength of the absorption near the edge is uncertain. Where that absorption is strong, the index is uncertain too, even at long wavelengths. In a magnet one shift for all transitions is crude, and those within an ion's own shell, which colour many such crystals, are missing."]}, "run_times": {"this_property": ["HSE06 single point with band energies (28 atoms, 32 k-points, bands at 1 k-point, spin-polarised): 95 s on 16 vCPUs (AMD EPYC).", "r²SCAN+U single point with independent-particle optics (28 atoms, 150 k-points, 75-point k-mesh for the optics, 279 bands, k·p interpolation between the k-points, spin-polarised): 1.9 min on 16 vCPUs (AMD EPYC).", "r²SCAN+U single point with independent-particle optics (28 atoms, 150 k-points, 1 k-point for the optics, 95 empty bands, spin-polarised): 1.9 min on 16 vCPUs (AMD EPYC).", "Together these used 85 vCPU-minutes."]}}